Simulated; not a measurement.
{"formula": "BiSn5Se7", "space_group": "Cmcm", "property": "orbital make-up of the electronic states", "method": {"name": "r²SCAN+rVV10, with Löwdin's projections of the states", "program": "our DFT code", "known_error": "In our tests on 61 crystals, our DFT code and VASP agreed within 0.05 eV on a centre and 1 point on a share nine times in ten, but another choice of orbitals often changes a share by 10 to 60% of itself, and typically moves a centre by 0.1 eV, or by 0.3 for an early metal's d and 0.7 for a metal's p."}, "notes": ["Our DFT code projects the states on free atoms' orbitals, made orthogonal by Löwdin's method, and our own script averages over energy, so counts and shares are approximate.", "A shell's centre is the mean energy of the middle 80% of its filled states, over all its element's atoms, and its marks are the means around their 10% and 90% points. Its count includes its share of the bonds, so a formally empty shell has one too.", "Energies are from the Fermi level, and states are counted down to −17 eV. A shell may have gaps between its marks, so its centre is a mean and needn't be a level. Weight in a distant band can pull a mark far out, and the centre too.", "Densities of states are of both spins, and are converged to about 5%, except beside narrow peaks and in dips. Those at the Fermi level are averaged over about 0.1 eV, so beside a steep edge they take in its tail.", "The rest of the states lies in shells that aren't named, such as most elements' outer s, or in no orbital, as between the atoms.", "These states are calculated without spin–orbit coupling, which would split Bi 6p, Se 4p and Sn 5p."], "values": {"filled_shells": {"Bi 6s": {"electrons_per_atom": 2.0, "centre_eV": -11.03, "lower_mark_eV": -13.8, "upper_mark_eV": -5.6}, "Bi 6p": {"electrons_per_atom": 2.4, "centre_eV": null, "lower_mark_eV": null, "upper_mark_eV": -1.1}, "Sn 5s": {"electrons_per_atom": 1.8, "centre_eV": -6.03, "lower_mark_eV": -9.4, "upper_mark_eV": -0.7}, "Sn 5p": {"electrons_per_atom": 1.8, "centre_eV": null, "lower_mark_eV": null, "upper_mark_eV": -1.4}, "Se 4p": {"electrons_per_atom": 4.5, "centre_eV": -3.11, "lower_mark_eV": -6.4, "upper_mark_eV": -1.0}}, "states_at_the_fermi_level_per_eV_per_atom": 0.37, "mean_states_per_eV_per_atom_in_ranges_from_the_fermi_level": {"−1.5 to 0 eV": 0.38, "−0.3 to 0 eV": 0.43, "0 to 0.3 eV": 0.23, "0 to 1.5 eV": 0.21}, "shares_at_the_fermi_level_percent": {"Se 4p": 53, "Sn 5s": 26, "Sn 5p": 12, "Bi 6p": 5, "the rest": 5}, "states_at_the_fermi_level_per_eV_per_atom_of_its_element": {"Bi 6s": 0.009, "Bi 6p": 0.22, "Sn 5s": 0.25, "Sn 5p": 0.11, "Se 4p": 0.36}}, "structure": {"cell": {"a": 4.102, "b": 13.713, "c": 24.898}, "sites": [["Bi", "4c", 0, 0.2099, 0.25], ["Sn", "4a", 0, 0, 0], ["Sn", "8f", 0, 0.27, 0.5768], ["Sn", "8f", 0, 0.4611, 0.1491], ["Se", "4c", 0, 0.5597, 0.25], ["Se", "8f", 0, 0.0916, 0.1094], ["Se", "8f", 0, 0.1852, 0.679], ["Se", "8f", 0, 0.3649, 0.0374]], "relaxed_in": "r²SCAN+rVV10", "starting_structure": "a calculated one from the Alexandria database"}, "ground_state": {"method": "r²SCAN+rVV10", "program": "our DFT code", "energy_above_hull_meV_per_atom": 48, "magnetic_order": "none"}, "notes_on_the_results": {"notes": ["Part of Bi 6p lies far down, among the s bands, which pull its lower mark down to −10.2 eV, and can pull its centre too, which comes out at −3.96 eV, so neither is given as a value.", "Part of Sn 5p lies far down, among the s bands, which pull its lower mark down to −13.3 eV, and can pull its centre too, which comes out at −4.60 eV, so neither is given as a value.", "Within 1.5 eV of the Fermi level the density of states, per eV and atom and averaged over about 0.1 eV, is highest (0.54) at −0.55 eV. It stays above half of that from −1.23 to +0.08 eV. Within 1.5 eV of the Fermi level it is lowest (0.005) at +0.60 eV."]}, "run_times": {"this_property": ["Our DFT code, r²SCAN+rVV10 single point with density of states (26 atoms, 243 k-points, 867-point k-mesh for the density of states): 2.2 min on 16 vCPUs (AMD EPYC)."]}}